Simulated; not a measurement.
{"formula": "C20H20MnN2O8", "space_group": "P-1", "property": "magnetocrystalline anisotropy and orbital moments", "method": {"name": "r²SCAN with spin–orbit coupling, in the projected form, by second variation", "program": "dft", "known_error": "On insulators with first-row d³ or high-spin d⁵ ions in our tests, it missed the measured anisotropy by up to 0.35 meV per magnetic atom. On eight of those in the DFT code, second variation missed by up to 0.13 meV, which was half of that crystal's measured value, and gave the wrong sign for one with a tiny anisotropy. r²SCAN has no unique form for spins that can tilt. On 60 random magnets with small cells, in the DFT code but with older PAW data and coarser k-meshes, the spin–orbit part in its multicollinear form, which we trust less, differed from the projected form's by a median of 21%, and had the other sign for 6. In the projected form, second variation came within 10% of self-consistent runs for 56 of the 58 of those that had both."}, "notes": ["These values belong to the calculated collinear order, which may well not be the real one, and another order would have others.", "The anisotropy is for 0 K, and includes the dipolar energy.", "The remaining notes are on the crystal's structure and ground state.", "Without a U, the gap in r²SCAN+rVV10 of a compound with moments on an open d shell can be several times too narrow.", "r²SCAN+rVV10 can choose the wrong magnetic order, or give one to a crystal that really has none."], "caution": "Some of these results are doubtful; see the notes after them.", "structure": {"cell": {"a": 5.614, "b": 8.001, "c": 10.763, "alpha": 105.32, "beta": 96.96, "gamma": 98.8}, "sites": [["N", "2i", 0.0079, 0.2003, 0.1924], ["H", "2i", 0.1299, 0.7722, 0.3898], ["H", "2i", 0.1298, 0.9862, 0.6017], ["H", "2i", 0.2391, 0.5599, 0.2543], ["H", "2i", 0.265, 0.2445, 0.9419], ["H", "2i", 0.3107, 0.727, 0.8738], ["H", "2i", 0.3255, 0.5141, 0.6672], ["H", "2i", 0.3266, 0.1478, 0.2776], ["H", "2i", 0.3378, 0.3519, 0.4937], ["H", "2i", 0.3884, 0.5445, 0.117], ["H", "2i", 0.47, 0.1273, 0.9318], ["Mn", "1a", 0, 0, 0], ["C", "2i", 0.0026, 0.4382, 0.4359], ["C", "2i", 0.1302, 0.7159, 0.13], ["C", "2i", 0.1697, 0.706, 0.79], ["C", "2i", 0.1784, 0.5872, 0.6718], ["C", "2i", 0.1851, 0.2255, 0.2945], ["C", "2i", 0.1895, 0.3413, 0.4161], ["C", "2i", 0.2937, 0.8699, 0.4373], ["C", "2i", 0.292, 0.9909, 0.5565], ["C", "2i", 0.3229, 0.6354, 0.1945], ["C", "2i", 0.4957, 0.122, 0.6195], ["O", "2i", 0.0859, 0.3633, 0.8921], ["O", "2i", 0.209, 0.8574, 0.102], ["O", "2i", 0.3394, 0.1595, 0.9804], ["O", "2i", 0.4675, 0.2385, 0.7325]], "relaxed_in": "r²SCAN+rVV10", "starting_structure": "a measured one from the Crystallography Open Database"}, "values": {"anisotropy_constant_MJ_per_m3": 0.0077, "anisotropy_energy_meV_per_magnetic_atom": 0.022, "easy_axis": "[1 −0.32 0.09]", "hard_axis": "[−0.34 −0.05 1]", "direction_is_clear_of_the_known_error": false, "spin_magnetisation_T": 0.13}, "ground_state": {"method": "r²SCAN+rVV10", "program": "dft", "energy_above_hull_meV_per_atom": 194, "magnetic_order": "ferromagnetic", "kind_of_order_is_decided_in_this_method": false}, "notes_on_the_results": {"notes": ["Spin–orbit coupling is added to the collinear state by second variation. In r²SCAN the spin moments within atomic spheres are Mn 4.22 μB. Without spin–orbit coupling, and on a rough k-mesh, the gap is about 0.8 eV.", "The easiest direction comes out as [1 −0.32 0.09]. Spins along [0.79 1 0.31] cost 0.0218 meV per magnetic atom more, and along [−0.34 −0.05 1], the hardest, 0.0299. The barrier between the first two is K = 0.0077 MJ/m³. K is less than semilocal functionals usually miss by in an insulator, so which direction is easier isn't settled.", "In meV per magnetic atom, the energy along [0.79 1 0.31] less that along [1 −0.32 0.09] is made of +0.0105 from spin–orbit coupling in second variation and +0.0113 from the dipolar fields between the atoms (without a sample's shape). Half the change in each element's spin–orbit energy is N −0.0063, H +0.0000, Mn +0.0158, C −0.0002, O +0.0015. That splits what two elements cause together equally between them, and would add up to the first part if second order were exact.", "Orbital moments projected on orthogonalised (Löwdin) atomic orbitals are all under 0.002 μB.", "The anisotropy field 2|K|/M would be 0.151 T and the hardness 0.77, but no field, magnetic hardness or energy product is given as a value, since K's sign isn't settled.", "The dipolar part is summed over the spin density of the run without spin–orbit coupling. It leaves out each atom's field on itself, taking an atom to be all the points that lie nearest to it. With touching spheres as the atoms, it would be +0.0103 meV per magnetic atom, in place of +0.0113.", "In its projected form, r²SCAN sees the spin density only along the direction that is being tested, so a tilt of the spins away from that direction has no exchange field.", "The finest k-mesh has 360 points, with a smearing of 0.05 eV. The directions are compared by their free energies at that smearing. The PAW data and the cutoff, of 594 eV, are the defaults of the DFT code.", "The remaining notes are on the crystal's structure and ground state.", "Its volume ends 6% smaller than in the measured structure from which it began. The calculation leaves out thermal and zero-point expansion.", "The magnetic order is undecided, since the lowest states are too close to rank with confidence.", "The gap depends on the order: in r²SCAN+rVV10 and on the same k-points, another state, with opposed spins and no net moment, has a gap that is 0.07 eV wider."]}, "run_times": {"this_property": ["r²SCAN single point (51 atoms, 45 k-points, spin-polarised): 42 s on 8 vCPUs (Intel Xeon).", "NumPy and SciPy, dipolar sum over the spin density: 53 s on 8 vCPUs (Intel Xeon).", "r²SCAN single point with force-theorem magnetic anisotropy, continued from the converged state (51 atoms, 45 k-points, 360-point k-mesh for the non-self-consistent bands, spin-polarised): 6.5 min on 8 vCPUs (Intel Xeon).", "Together these used 64 vCPU-minutes."]}}